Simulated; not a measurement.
{"formula": "MnFe5Ge3", "space_group": "P-31m", "property": "plasma frequency and Fermi velocity", "method": {"name": "r²SCAN", "program": "The DFT code and BoltzTraP2 26.3.1", "known_error": "In our tests on 28 metals, its plasma frequencies missed the measured ones by 13% in the median and were mostly too high, most of all in the magnets Fe and FeSn, at 1.7 and 2.6 times the measured."}, "notes": ["BoltzTraP2 interpolated the bands from 805 irreducible k-points. The sums over the Fermi surface are at 300 K, without spin–orbit coupling. The plasma frequency is Drude's, unscreened. All electrons are taken to have one mean free path λ, which isn't calculated. Correlations that make electrons heavier are left out.", "These are the figures of the magnetic order that is given, and can change much with that order.", "The remaining notes are on the crystal's structure and ground state.", "r²SCAN puts the magnetic metals Cr, Fe and Co too low in energy beside many of their compounds, so one that has been made can seem unstable, most of all where that element is among its competing phases.", "r²SCAN can give a metal moments that are too large, or that the real one lacks, and can choose the wrong order."], "caution": "The crystal's structure or ground state is in some doubt; see the notes after the results.", "structure": {"cell": {"a": 7.124, "c": 5.147}, "sites": [["Mn", "1a", 0, 0, 0], ["Mn", "1b", 0, 0, 0.5], ["Fe", "2c", "1/3", "2/3", 0], ["Fe", "2d", "1/3", "2/3", 0.5], ["Fe", "6k", 0.3371, 0, 0.1997], ["Ge", "6k", 0.3334, 0, 0.7191]], "relaxed_in": "r²SCAN", "starting_structure": "a calculated one from the Alexandria database"}, "values": {"plasma_frequency_eV": 2.9, "rms_fermi_velocity_1e5_m_per_s": 2.56, "resistivity_times_mean_free_path_1e-16_ohm_m2": 17.3, "lowest_plasma_frequency_eV": 2.8, "highest_plasma_frequency_eV": 3.08, "resistivity_times_mean_free_path_along_best_axis_1e-16_ohm_m2": 15.9, "resistivity_times_mean_free_path_along_worst_axis_1e-16_ohm_m2": 18.1, "spin_polarisation_of_current_percent": 20}, "ground_state": {"method": "r²SCAN", "program": "dft", "energy_above_hull_meV_per_atom": 106, "magnetic_order": "ferrimagnetic", "kind_of_order_is_decided_in_this_method": false}, "notes_on_the_results": {"notes": ["The plasma frequency is 2.80 eV in the ab plane and 3.08 along c, with a root mean square of 2.90.", "The resistivity times λ is 18.1 × 10⁻¹⁶ Ω m² in the ab plane and 15.9 along c, with a harmonic mean of 17.3.", "The mean plasma frequency is 2.25 eV for the majority spin and 1.83 eV for the minority spin, which add in squares. In these sums the two spins have 0.17 and 0.44 states per eV and atom, with root-mean-square velocities of 3.73 and 1.91 × 10⁵ m/s. With one relaxation time, the current's spin polarisation is 20%, in favour of the majority spin.", "The remaining notes are on the crystal's structure and ground state.", "The magnetic order is undecided, since the runs disagree on how the lowest states rank."]}, "run_times": {"this_property": ["r²SCAN single point with band energies, 12 runs (18 atoms, 490 k-points, spin-polarised): from 45 s (bands at 44 k-points) to 1.7 min (bands at 280 k-points) on 16 vCPUs (AMD EPYC), summing to 13 min.", "BoltzTraP2, band interpolation and Boltzmann transport, 4 runs (18 atoms): from 7 s (20 bands, 44 irreducible k-points) to 16 s (21 bands, 805 irreducible k-points) on 4 vCPUs (AMD EPYC), summing to 41 s.", "Together these used 3.5 vCPU-hours."]}}